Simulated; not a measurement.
{"formula": "PtSi3As2", "space_group": "P1", "property": "point defect", "of": {"defect": "interstitial H"}, "method": {"name": "r²SCAN supercell at one k-point, searched from several starting structures in PBEsol, corrected for its size, and set against HSE06's band edges", "program": "VASP 6.6.1, with our DFT code for the band edges and the permittivity, and pydefect 0.10.1 for the correction", "known_error": "Hydrogen's levels were 0.07 eV from measured ones on average in eight semiconductors; formation energies were 0.5 eV off for Schottky and Frenkel pairs, nearly all in halides, and a like calculation of neutral oxygen vacancies was 0.8 eV off."}, "notes": ["Charges from +1 to −1 were calculated, in a supercell of 48 atoms whose images lie 10.0 Å apart. There, at one mean-value k-point, away from Γ, VASP relaxed 15 defect structures with PBEsol, and then, with r²SCAN, the best at each charge that the defect held. A relaxation stops, often at its first step in the second functional, once it is predicted to gain under 4 meV more in the first or 8 meV in the second, and that gain is counted. One that runs out of steps may have up to 50 meV left. The size correction (after Kumagai and Oba) uses a static permittivity of 19 to 22 by axis.", "This method can miss carriers that trap themselves on low-spin Co in its oxides, so it may miss one on Pt here, and a shallow level may in truth be deep.", "H₂ is taken as no richer than at 1000 K and 1 bar, and all else is at 0 K.", "Only its likeliest places were calculated, so a lower one may have been missed. Only the nearest neighbours are listed, so longer bonds may be left out."], "structure": {"cell": {"a": 4.981, "b": 5.672, "c": 8.334, "alpha": 91.86, "beta": 93.25, "gamma": 108.06}, "sites": [["Pt", "1a", 0, 0, 0], ["Pt", "1a", 0.1417, 0.277, 0.428], ["Si", "1a", 0.1945, 0.7468, 0.8361], ["Si", "1a", 0.3239, 0.0518, 0.2341], ["Si", "1a", 0.4845, 0.312, 0.6563], ["Si", "1a", 0.7251, 0.6182, 0.102], ["Si", "1a", 0.8125, 0.2491, 0.1872], ["Si", "1a", 0.8188, 0.9044, 0.5021], ["As", "1a", 0.3373, 0.4081, 0.9124], ["As", "1a", 0.4394, 0.6853, 0.3144], ["As", "1a", 0.6402, 0.9866, 0.7515], ["As", "1a", 0.9402, 0.5613, 0.5942]], "relaxed_in": "r²SCAN", "starting_structure": "a calculated one from the Alexandria database"}, "values": {"host_band_gap_eV": 0.76, "stable_charges": [1, 0], "transition_levels": [{"charges": "+1/0", "above_valence_band_eV": 0.75, "below_conduction_band_eV": 0.01, "kind": "shallow donor"}], "formation_energy_with_fermi_level_at_valence_band_top_eV": {"+1": 0.78, "0": 1.53, "-1": 2.31}, "formation_energy_with_fermi_level_in_mid_gap_eV": 1.16, "growth_for_these_energies": {"favours_the_defect": "most", "chemical_potentials_from_elements_at_0_K_eV": {"H": -0.71}, "in_equilibrium_with": ["H₂ gas at 1000 K and 1 bar"]}}, "ground_state": {"method": "r²SCAN", "program": "our DFT code", "energy_above_hull_meV_per_atom": 0, "magnetic_order": "none"}, "notes_on_the_results": {"notes": ["Aligned by the mean electrostatic potential, HSE06's valence-band top lies 0.18 eV below r²SCAN's, and its conduction-band bottom 0.07 eV above r²SCAN's, whose gap is 0.51 eV with the supercell's settings. These values leave out spin–orbit coupling, which hardly changes the ground state's gap. Unless it is said below, a deep level stays put while those edges move, so its depth changes by that edge's shift.", "The level (+1/0) is shallow: no deeper state of its electron was found by a search that began in PBEsol, and a hydrogen-like model with a calculated band mass of 0.24 free-electron masses binds it by under 0.01 eV. No negative state was found to be stable in the gap (though −1 misses by only 0.02 eV).", "At a charge of +1, it has 1 Si at 1.57 Å and 1 Pt at 1.72 Å.", "At a charge of −1 it or the atoms near it can rearrange, but the best such structure that was found misses being stable by 0.02 eV where it comes nearest: it has 2 Si at 1.74 Å.", "The remaining notes are on the crystal's structure and ground state.", "At its size, the gap in r²SCAN is typically 20 to 40% too narrow, by our tests, and can be under half the real one."]}, "run_times": {"this_property": ["Our DFT code, r²SCAN single point (12 atoms, 48 k-points): 9 s on 4 vCPUs (AMD EPYC).", "Our DFT code, HSE06 single point with band energies (12 atoms, 80 k-points, bands at 9 k-points): 7.0 min on 16 vCPUs (Intel Xeon).", "Our DFT code, r²SCAN single point with band energies (12 atoms, 90 k-points, bands at 4 k-points): 41 s on 4 vCPUs (Intel Xeon).", "Our DFT code, r²SCAN DFPT Γ-point phonons, permittivity and Born charges with their ground state (12 atoms, 120 k-points, further k-points of its own for the field's response): 4.0 min on 16 vCPUs (AMD EPYC).", "pydefect, finite-size charge corrections, 15 runs: 2 to 3 s each on 4 vCPUs (AMD EPYC), summing to 32 s.", "Its runs, timed or not, include those on the perfect crystal, and any on an element, but not those behind its hull of competing phases."]}}